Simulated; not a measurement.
{"material": "amorphous SiO₂/largely crystalline HfO₂ with an oxide layer of 50% Sm and 50% Sr", "family": "dipole layers between amorphous silica and largely crystalline hafnia", "design": {"dopant": "Sm", "codopant": "Sr", "share": 50}, "added_cations_1e14_per_cm2": {"Sm": 3.63, "Sr": 3.63}, "method": "Learned potentials made this structure. NEP89 quenched the two films, and PET-MAD relaxed them, and then, with every mass set to 25 u, melted the middle of the stack at 5000 K, held it at 3200 K for 4.5 ps, cooled it to 1400 K in 9 ps and then to 100 K, and relaxed it. r²SCAN in our DFT code at 500 eV (PAW, Γ point, dipole correction) then relaxed it for up to 12 steps, towards 0.12 eV/Å. Atoms tagged 0 stayed where the potentials put them, and those tagged 2 moved as one body. The undoped stacks' and crystalline oxides' values were calculated beforehand in our DFT code, with the same PAW files. A threshold shift is the vacuum step of a blank, which is the same stack with a layer of HfO₂, less this stack's. The learned potential is poor for open 4f shells, so it melted Y in place of Sm, and only the DFT relaxation tells the two apart. There Sm is trivalent, with its 4f electrons held in the core, so their levels are left out of the gap.", "check_against_measurements": "This method missed its check: for six elements, differences between mean shifts were 0.32 V off, where 0.25 was allowed and predicting no change gives 0.44. That supports a large change's direction, and not its size. The other quantities are unchecked. No measured shift was compared for Sm. Measured with Sr alone, in other stacks: the most negative of five caps of unknown dose (Kirsch et al., Applied Physics Letters, 2008), whose shifts were 0.25 to 0.6 V in size (Sivasubramani et al., VLSI Symposium 2007).", "limits": "There is no silicon channel, gate metal or fixed charge, and the layer was put at the interface by hand. The potentials have no explicit long-range electrostatics. PET-MAD's energies favour large dipoles more than r²SCAN's do, so it probably exaggerates differences between layers. The slab's free faces can set its gap. The melt's height is fixed by an assumed volume for each oxide, which the added thickness mostly repeats.", "note": "This is one small glass. Its step scatters from glass to glass by 0.6 to 1.2 V, depending on the layer, so only the mean of many is a prediction. A state's shares are as our DFT code divides it among the atoms, and another division would give other shares.", "caution": "Some of these results are doubtful; see the notes after them.", "zero_of_the_shifts": "The blank only adds HfO₂ to HfO₂, which should shift nothing, yet its vacuum step lies 0.26 ± 0.05 V from that of the stack with no layer, for an unknown cause. So the zero of these shifts is unsure by about that much, and those from the blank were mostly more negative than the measured ones.", "threshold_shift_of_all_cells_V": {"mean": -0.923, "standard_error": 0.067, "cells": 128, "mean_from_the_stack_with_no_layer": -0.659}, "r2SCAN": {"vacuum_step_hafnia_less_silica_eV": -0.15, "slab_gap_eV": 3.93, "highest_filled_state_shares": {"O": 0.94, "Si": 0.0, "Hf": 0.05, "Sr": 0.01, "Sm": 0.0}, "lowest_empty_state_shares": {"O": 0.66, "Si": 0.13, "Hf": 0.04, "Sr": 0.09, "Sm": 0.09}, "threshold_shift_V": -1.201, "largest_force_left_eV_per_angstrom": 0.149, "dopants": {"Sm": {"effective_coordination_number": 6.21, "oxygen_bond_angstrom": 2.359, "share_of_its_oxygens_on_Si": 0.73, "share_of_its_oxygens_on_Hf": 0.27}, "Sr": {"effective_coordination_number": 4.92, "oxygen_bond_angstrom": 2.555, "share_of_its_oxygens_on_Si": 0.6, "share_of_its_oxygens_on_Hf": 0.45}}, "Si_O_Si_bridges": 40, "oxygens_on_one_Si": 16, "O_O_bonds": 0}, "structure_from_the_learned_potentials": {"cell_angstrom": [10.5, 10.5, 29.0], "elements": "O O O O Si O O Si O Si O Si O O O O O Si Si O O Si Si Si O Si O O O Si O O O Si Si O O O Si O Si O O Si O Si O O Si O O O O O Si O O O O O O Si O Si Si O O O Si O O Si O O Hf O O O O O Hf O Hf Hf O O O Hf Hf O Hf Hf O O Hf Hf O O O O O O O O O Hf O O Hf Hf O O O O O O O Hf O O O Hf Hf Hf O Hf Hf O O O Hf O O O Hf O O O Hf O Hf O Hf O Sr Sm O Sm Sr Sm O O O Sr O O O O Sm O O Sr", "tags": "111010101100111010101010011111110101000001110000000000011001110011110001112212122212112122222111111122121221212212112121112111222212211221112122111111111111111111", "positions_angstrom": [[3.359, 3.918, 13.696], [7.815, 8.094, 9.903], [8.83, 5.862, 9.212], [5.884, 2.443, 5.547], [0.45, 9.224, 11.558], [0.564, 1.267, 5.462], [6.267, 2.521, 11.975], [8.22, 1.629, 8.347], [6.987, 4.712, 10.706], [3.817, 5.419, 10.534], [4.979, 0.571, 7.312], [3.121, 4.092, 7.73], [9.396, 8.883, 12.006], [0.473, 9.05, 9.933], [1.341, 5.853, 13.756], [8.508, 2.124, 5.307], [3.462, 7.505, 13.7], [9.2, 8.319, 5.924], [1.399, 8.022, 9.054], [8.0, 7.351, 5.318], [5.816, 0.76, 10.071], [5.835, 0.018, 8.565], [8.127, 7.971, 11.526], [1.862, 1.843, 8.824], [3.276, 1.653, 5.678], [4.304, 7.875, 9.081], [8.153, 2.021, 9.93], [3.16, 4.882, 9.14], [2.513, 5.48, 11.514], [2.137, 4.649, 12.965], [9.525, 4.134, 11.113], [1.014, 6.508, 9.371], [7.012, 6.582, 7.595], [8.485, 5.259, 10.673], [3.934, 6.487, 6.217], [2.904, 8.477, 9.562], [9.583, 1.3, 7.544], [5.411, 6.386, 5.522], [4.66, 1.943, 6.497], [0.157, 7.94, 5.275], [6.974, 6.236, 5.994], [1.35, 8.097, 12.271], [3.088, 1.854, 9.818], [6.048, 4.151, 11.894], [1.915, 0.639, 7.732], [9.534, 1.0, 5.94], [1.792, 3.168, 7.862], [2.84, 7.321, 5.357], [8.152, 7.243, 8.555], [7.395, 0.229, 8.159], [2.162, 9.77, 5.472], [4.149, 7.168, 7.658], [7.429, 4.682, 5.676], [3.195, 5.057, 6.442], [1.643, 8.293, 5.854], [6.937, 8.218, 12.529], [4.685, 6.736, 10.219], [9.048, 9.944, 5.673], [7.467, 2.858, 7.589], [8.659, 6.424, 11.804], [8.004, 0.627, 11.946], [6.997, 1.403, 11.002], [4.41, 3.12, 7.586], [1.981, 0.748, 6.087], [8.13, 2.314, 15.633], [0.531, 2.183, 9.76], [5.432, 9.002, 8.893], [0.799, 0.232, 12.033], [7.337, 3.072, 5.981], [9.196, 7.953, 7.527], [1.437, 8.235, 7.451], [1.871, 7.486, 13.703], [7.175, 3.573, 15.289], [7.474, 0.218, 19.424], [2.262, 0.459, 23.297], [0.51, 6.858, 23.721], [6.142, 3.227, 18.057], [2.266, 9.706, 21.713], [9.683, 1.042, 18.832], [5.763, 9.713, 21.71], [9.261, 0.46, 23.295], [5.763, 7.186, 21.91], [9.348, 9.542, 19.384], [5.762, 0.463, 23.294], [7.485, 6.942, 15.654], [1.105, 8.308, 14.889], [5.762, 1.936, 21.904], [5.355, 10.459, 16.341], [7.514, 8.3, 22.193], [7.513, 4.418, 23.666], [5.762, 5.712, 23.298], [0.514, 3.046, 22.195], [4.014, 4.417, 23.67], [2.266, 6.121, 19.157], [7.298, 7.273, 17.596], [6.137, 4.59, 19.538], [4.67, 1.947, 16.079], [0.844, 0.874, 16.204], [0.251, 8.078, 20.125], [8.964, 1.907, 14.31], [0.513, 4.416, 23.666], [9.263, 7.181, 21.9], [5.925, 8.799, 17.612], [7.516, 6.86, 23.72], [3.587, 4.236, 17.307], [7.513, 3.05, 22.192], [2.263, 7.178, 21.907], [5.031, 0.561, 18.458], [4.011, 8.298, 22.197], [7.795, 1.933, 18.514], [7.513, 9.668, 23.668], [0.511, 9.665, 23.664], [7.591, 3.184, 20.079], [2.263, 1.929, 21.906], [4.175, 3.513, 19.89], [4.009, 8.577, 20.038], [4.011, 6.858, 23.725], [3.776, 6.216, 17.461], [9.264, 1.932, 21.906], [2.71, 7.94, 17.408], [7.468, 8.322, 20.024], [2.138, 8.208, 19.344], [4.012, 3.049, 22.195], [1.69, 9.569, 16.388], [7.721, 5.615, 18.683], [2.147, 4.071, 19.381], [2.262, 5.709, 23.299], [5.762, 4.464, 21.712], [4.012, 1.609, 23.721], [4.014, 9.667, 23.67], [4.238, 2.354, 18.018], [7.512, 1.61, 23.719], [9.26, 9.709, 21.71], [1.045, 9.624, 18.356], [5.818, 9.496, 19.569], [9.264, 4.458, 21.709], [0.512, 1.607, 23.724], [0.515, 3.341, 20.156], [0.485, 2.116, 17.698], [8.921, 8.396, 17.834], [9.262, 5.712, 23.293], [2.343, 2.061, 18.551], [0.514, 8.295, 22.192], [2.265, 4.458, 21.714], [3.183, 1.715, 12.065], [4.993, 3.999, 15.238], [4.6, 4.184, 11.175], [9.939, 1.937, 11.758], [8.282, 9.976, 14.128], [5.562, 7.487, 14.167], [9.033, 2.761, 16.964], [1.242, 3.442, 12.294], [7.316, 1.059, 16.402], [9.848, 5.581, 19.638], [0.832, 4.096, 17.789], [6.142, 4.996, 13.25], [6.049, 9.515, 14.794], [5.31, 6.264, 18.653], [0.909, 4.497, 10.025], [4.794, 6.119, 15.781], [3.484, 10.067, 15.922], [8.598, 5.319, 14.377]]}, "structure_after_r2SCAN": {"cell_angstrom": [10.5, 10.5, 29.0], "elements": "O O O O Si O O Si O Si O Si O O O O O Si Si O O Si Si Si O Si O O O Si O O O Si Si O O O Si O Si O O Si O Si O O Si O O O O O Si O O O O O O Si O Si Si O O O Si O O Si O O Hf O O O O O Hf O Hf Hf O O O Hf Hf O Hf Hf O O Hf Hf O O O O O O O O O Hf O O Hf Hf O O O O O O O Hf O O O Hf Hf Hf O Hf Hf O O O Hf O O O Hf O O O Hf O Hf O Hf O Sr Sm O Sm Sr Sm O O O Sr O O O O Sm O O Sr", "tags": "111010101100111010101010011111110101000001110000000000011001110011110001112212122212112122222111111122121221212212112121112111222212211221112122111111111111111111", "positions_angstrom": [[3.338, 4.047, 13.648], [7.878, 8.178, 9.822], [8.866, 5.876, 9.202], [5.884, 2.443, 5.547], [0.532, 9.26, 11.51], [0.564, 1.267, 5.462], [6.321, 2.618, 11.891], [8.22, 1.629, 8.347], [6.927, 4.809, 10.532], [3.779, 5.435, 10.479], [4.979, 0.571, 7.312], [3.121, 4.092, 7.73], [9.479, 8.916, 11.959], [0.511, 9.155, 9.884], [1.152, 5.866, 13.63], [8.508, 2.124, 5.307], [3.272, 7.39, 13.943], [9.2, 8.319, 5.924], [1.416, 8.079, 9.053], [8.0, 7.351, 5.318], [5.767, 0.792, 10.033], [5.835, 0.018, 8.565], [8.186, 8.072, 11.425], [1.862, 1.843, 8.824], [3.276, 1.653, 5.678], [4.313, 7.893, 9.07], [8.134, 2.014, 9.923], [3.112, 4.96, 9.08], [2.526, 5.546, 11.498], [2.103, 4.701, 12.91], [9.409, 4.162, 11.185], [1.008, 6.593, 9.404], [7.012, 6.582, 7.595], [8.435, 5.303, 10.658], [3.934, 6.487, 6.217], [2.93, 8.538, 9.53], [9.583, 1.3, 7.544], [5.411, 6.386, 5.522], [4.66, 1.943, 6.497], [0.157, 7.94, 5.275], [6.974, 6.236, 5.994], [1.457, 8.104, 12.149], [3.071, 1.886, 9.836], [5.997, 4.21, 11.708], [1.915, 0.639, 7.732], [9.534, 1.0, 5.94], [1.792, 3.168, 7.862], [2.84, 7.321, 5.357], [8.152, 7.243, 8.555], [7.395, 0.229, 8.159], [2.162, 9.77, 5.472], [4.149, 7.168, 7.658], [7.429, 4.682, 5.676], [3.195, 5.057, 6.442], [1.643, 8.293, 5.854], [6.921, 8.393, 12.271], [4.665, 6.759, 10.22], [9.048, 9.944, 5.673], [7.467, 2.858, 7.589], [8.626, 6.502, 11.749], [7.881, 0.552, 11.918], [6.955, 1.402, 10.974], [4.41, 3.12, 7.586], [1.981, 0.748, 6.087], [8.208, 2.362, 15.195], [0.506, 2.155, 9.711], [5.463, 8.991, 8.874], [0.916, 0.234, 12.032], [7.337, 3.072, 5.981], [9.196, 7.953, 7.527], [1.437, 8.235, 7.451], [1.716, 7.486, 13.646], [7.433, 3.671, 14.67], [7.432, 0.202, 19.111], [2.18, 0.398, 22.728], [0.427, 6.796, 23.153], [6.034, 3.411, 17.392], [2.183, 9.644, 21.144], [9.476, 1.044, 18.311], [5.681, 9.652, 21.141], [9.179, 0.399, 22.726], [5.68, 7.125, 21.342], [9.255, 9.566, 18.871], [5.68, 0.402, 22.725], [7.661, 7.242, 15.073], [0.782, 8.361, 14.664], [5.68, 1.875, 21.335], [5.219, 10.551, 15.84], [7.431, 8.238, 21.624], [7.431, 4.356, 23.098], [5.68, 5.651, 22.729], [0.432, 2.984, 21.626], [3.931, 4.355, 23.101], [2.251, 6.188, 18.709], [7.151, 7.338, 17.016], [6.056, 4.642, 18.994], [4.59, 2.019, 15.561], [0.677, 0.97, 15.871], [0.126, 8.01, 19.556], [9.149, 1.81, 14.02], [0.43, 4.354, 23.098], [9.181, 7.12, 21.332], [5.778, 8.883, 17.071], [7.433, 6.798, 23.151], [3.533, 4.409, 16.92], [7.431, 2.988, 21.624], [2.18, 7.117, 21.338], [5.275, 0.801, 17.969], [3.929, 8.236, 21.628], [7.548, 1.84, 17.994], [7.43, 9.606, 23.099], [0.429, 9.604, 23.095], [7.453, 3.168, 19.492], [2.18, 1.867, 21.337], [4.122, 3.489, 19.368], [3.942, 8.643, 19.494], [3.928, 6.797, 23.156], [3.758, 6.383, 17.11], [9.181, 1.87, 21.337], [2.59, 8.041, 16.988], [7.348, 8.262, 19.429], [2.04, 8.283, 18.914], [3.93, 2.988, 21.626], [1.519, 9.701, 16.056], [7.611, 5.665, 18.025], [2.122, 4.157, 18.87], [2.18, 5.648, 22.73], [5.68, 4.403, 21.143], [3.929, 1.547, 23.152], [3.931, 9.606, 23.102], [4.159, 2.427, 17.496], [7.429, 1.549, 23.15], [9.178, 9.648, 21.141], [0.937, 9.75, 18.008], [5.777, 9.517, 19.048], [9.181, 4.397, 21.14], [0.43, 1.545, 23.156], [0.471, 3.233, 19.541], [0.334, 2.243, 17.388], [8.742, 8.574, 17.231], [9.18, 5.65, 22.724], [2.292, 2.135, 17.975], [0.431, 8.234, 21.624], [2.182, 4.396, 21.145], [3.104, 1.701, 12.137], [5.232, 4.135, 15.013], [4.551, 4.138, 10.996], [9.86, 1.889, 11.843], [8.274, 9.802, 14.142], [5.537, 7.498, 13.792], [8.928, 2.839, 16.597], [1.227, 3.5, 12.233], [7.258, 1.139, 15.861], [9.722, 5.544, 19.057], [0.734, 4.237, 17.314], [5.989, 5.17, 12.98], [5.852, 9.668, 14.281], [5.154, 6.361, 18.448], [0.822, 4.489, 9.996], [5.286, 6.313, 15.782], [3.318, 10.212, 15.596], [9.01, 5.514, 14.19]]}, "notes_on_the_results": {"known_limit": "Where our DFT code holds a lanthanide's 4f shell in the core, it uses pslibrary's PAW files with an added f projector. That projector was set by agreement with VASP, so a repeat in VASP isn't wholly independent. "}, "run_times": ["melt and quench of 2 cells with the learned potential PET-MAD, 64 runs (162 atoms): 2,085 to 5,682 s each on 4 vCPUs (AMD EPYC, Intel Xeon).", "r²SCAN relaxation in our DFT code, 128 runs (162 atoms): 158 to 825 s each on 16 vCPUs (AMD EPYC, Intel Xeon).", "HSE06 single point in our DFT code, 4 runs (162 atoms): 717 to 1,024 s each on 16 vCPUs (Intel Xeon)."]}